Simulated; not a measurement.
{"molecule": "CoBr(CO)2", "what": "How bromodicarbonylcobalt ionises, takes up an electron and breaks into ions, in the gas", "formula": "C2BrCoO2", "ligands": {"CO": "carbonyl"}, "about": "Each species is calculated as one molecule in vacuum, in its lowest form found. Molecules are chosen to fill series, and some have never been made.", "series": ["The ions of MBr(CO)2, in the gas", "The ions of Co(CO)2X, in the gas", "The ions of CoBr(CO)ₙ, in the gas", "Ions by the loss of Br from MBr(CO)2, in the gas", "Ions by the loss of X from Co(CO)2X, in the gas", "Ions by the loss of Br from CoBr(CO)ₙ, in the gas", "Ions by the loss of CO from MBr(CO)2, in the gas", "Ions by the loss of CO from Co(CO)2X, in the gas", "Ions by the loss of CO from CoBr(CO)ₙ, in the gas"], "method": {"program": "PySCF 2.15.1, with density fitting. Our own code converges most of its orbitals, by direct minimisation, moves the atoms, and does some of its sums in a faster order.", "structures": "Relaxed in ωB97X-D3(BJ) and def2-TZVP (def2-SVP on C and H past 12 atoms), with core potentials beyond Kr, and with diffuse s and p functions for an anion. Differences of its forces gave the harmonic vibrations. Hirshfeld's charges and spins rest on spherical, spin-restricted Hartree–Fock atoms in their ground configurations, with fractional fillings.", "search": "A neutral's shapes, conformers and spins were searched with the learned potential OrbMol-v2, and then with DFT. Each ion was relaxed in its likely spins, first in def2-SVP, from the neutral's structure, from forms that the potential proposed and, with up to 8 atoms, from stretched and bent ones. It's the lowest form that any start reached, even if its bonds changed. Other isomers weren't searched for, and may lie lower.", "energies": "Differences of single points on those structures, with all electrons and scalar relativity (X2C), in x2c-TZVPPall with diffuse s, p and d functions (on H, x2c-TZVPall with a diffuse s). Each electronic state is the lowest found in ωB97X-D3(BJ), and the other methods start from it. Open shells are unrestricted, and so is a singlet where that was found to lower it. The main method is ωB97M-V, whose VV10 term is added after convergence, and B2GP-PLYP is a double hybrid. Each species has the spin that is lowest in ωB97M-V, unless all three other functionals put another lower. PBE0, and r²SCAN more so, tend to spread a hole or an extra electron too widely, which makes such ions too stable. An anion counts only if it holds its electron, in ωB97M-V and at its own structure, since the energy of one that doesn't depends on the basis.", "CCSD(T)": "On BHandHLYP's determinant of the same state, in x2c-QZVPPall with diffuse s to f functions (on H, x2c-TZVPPall with diffuse s and p). The empty orbitals are cut to the natural ones with fillings over about 10⁻⁴, and MP2 adds the rest. The valence is correlated, with the outer core of groups 1 to 12 and the filled d shell of groups 13 and 14. It isn't extrapolated to a complete basis.", "shared_terms": "Every method's value includes the same spin–orbit shift, from two-component X2C with Boettger's screening, in a split-valence basis, with 30% exact and 70% non-collinear Slater exchange, whose spin part is scaled where a transition metal's spin would otherwise change. In tests that scaling itself lowered a state by up to 0.14 eV (2% of an ionisation energy), and which states had it isn't recorded. The shift can also miss much of a degenerate level's lowering, which matters most in small radicals of heavy metals. Adiabatic values and thresholds are for 0 K, with the same unscaled zero-point energies. Vertical ones have none. An affinity is positive where the anion lies below the neutral.", "neutrals_whose_search_was_refined_in_PBE0-D3(BJ)_in_dft": ["Co(CO)2", "CO"]}, "checks_against_measurements": ["On 24 measured vertical ionisation energies of transition metals' compounds (d⁰ and d¹⁰ halides and oxides, metallocenes and two carbonyls), ωB97M-V is off by a mean of 0.22 eV (2.3%), which passes the limit of 5% that was set beforehand, as do its trends. It had no case like this one, so this counts as unchecked.", "On 23 measured adiabatic ionisation energies of transition metals' compounds (small oxides, carbonyls, Cp compounds and three monofluorides), ωB97M-V is off by a mean of 0.22 eV (2.9%), which passes the limit of 5% that was set beforehand, as do its trends. It had no case like this one, so this counts as unchecked.", "On 36 measured adiabatic electron affinities of transition metals' compounds (mostly oxides and carbonyls, with only two halides), ωB97M-V is off by a mean of 0.20 eV (9.8%), which passes the limit of 12% that was set beforehand, as do its trends. It had no case like this one, so this counts as unchecked.", "On 14 measured vertical detachment energies (two thirds of them of metal halides' closed-shell anions), ωB97M-V is off by a mean of 0.13 eV (2.7%), but that is too few to judge. It gave no value for 1 more. Its mean signed error is -2.0%, and its largest is 0.22 eV. Its differences between related molecules are 17% off, and 5 of the 5 that are clearly not zero have the right sign. The other methods' mean errors are PBE0-D3(BJ) 11.1% on 14, r²SCAN-D4 15.0% on 14, B2GP-PLYP-D3(BJ) 5.4% on 14, CCSD(T) 1.2% on 14.", "On 16 measured thresholds of dissociative ionisation (of halomethanes, three hydrides and three carbonyls), ωB97M-V is off by a mean of 0.25 eV (2.1%), which passes the limit of 3% that was set beforehand, as do its trends. It had no case like this one, so this counts as unchecked.", "Vertical affinities and the other thresholds have no check of their own."], "check_of_the_search": "120 of these molecules, of up to 25 atoms, were drawn at random and calculated again from other starts, with twice the search. Of 63 main-group ones, 59 kept their ionisation energies and adiabatic affinity within 0.05 eV (about 0.5% of an ionisation energy), and in 1 a value changed by over 0.2 eV or only one search found the ion. Of 57 with a transition metal, 54 kept their ionisation energies and adiabatic affinity within 0.05 eV (about 0.5% of an ionisation energy), and in none a value changed by over 0.2 eV or only one search found the ion.", "check_in_a_second_code": "Psi4 1.11 repeated ωB97M-V's single points for 56 small molecules drawn at random, from its own first guess and with no search for the electronic state. Of 99 adiabatic ionisation energies and affinities, 88 agree within 0.02 eV (about 0.2% of an ionisation energy, or 1% of an affinity), and 9 differ by over 0.1 eV. In 8 of those Psi4's total energies are the higher, as they would be if it stopped in a higher state. The median difference is 0.3 meV. ", "doubts": ["Some of these results are doubtful; see the notes after them."], "ionisation": {"vertical_ionisation_energy": {"eV": {"ωB97M-V": 8.87, "PBE0-D3(BJ)": 8.88, "r²SCAN-D4": 9.0, "B2GP-PLYP-D3(BJ)": 9.38, "CCSD(T)": 8.92}, "agreement": "They agree on its sign, and span 0.51 eV (6% of ωB97M-V's).", "of_which_eV": {"spin–orbit": -0.02}}, "adiabatic_ionisation_energy": {"eV": {"ωB97M-V": 8.44, "PBE0-D3(BJ)": 8.58, "r²SCAN-D4": 8.99, "B2GP-PLYP-D3(BJ)": 8.99, "CCSD(T)": 8.63}, "agreement": "They agree on its sign, and span 0.55 eV (7% of ωB97M-V's).", "of_which_eV": {"zero-point": 0.0, "spin–orbit": -0.01}}, "the_ion's_relaxation_from_the_neutral's_structure_in_ωB97M-V_eV": -0.44, "the_orbital_that_is_emptied_in_ωB97M-V": {"percent_on": {"Co 3d": 72, "Br 4p": 18, "C 2p": 5}, "rms_radius_Å": 1.4, "without_that_electron_it_is_a": "quartet"}}, "attachment": {"vertical_electron_affinity": {"eV": {"ωB97M-V": 1.26, "PBE0-D3(BJ)": 1.41, "r²SCAN-D4": 1.69, "B2GP-PLYP-D3(BJ)": 0.88, "CCSD(T)": 1.53}, "agreement": "They agree on its sign, and span 0.81 eV (64% of ωB97M-V's).", "of_which_eV": {"spin–orbit": 0.0}}, "adiabatic_electron_affinity": {"eV": {"ωB97M-V": 1.57, "PBE0-D3(BJ)": 1.79, "r²SCAN-D4": 2.24, "B2GP-PLYP-D3(BJ)": 1.46, "CCSD(T)": 2.09}, "agreement": "They agree on its sign, and span 0.78 eV (50% of ωB97M-V's).", "of_which_eV": {"zero-point": 0.0, "spin–orbit": 0.0}}, "anion's_vertical_detachment_energy": {"eV": {"ωB97M-V": 1.95, "PBE0-D3(BJ)": 2.05, "r²SCAN-D4": 2.32, "B2GP-PLYP-D3(BJ)": 1.64, "CCSD(T)": 2.22}, "agreement": "They agree on its sign, and span 0.68 eV (35% of ωB97M-V's).", "of_which_eV": {"spin–orbit": 0.0}}, "the_ion's_relaxation_from_the_neutral's_structure_in_ωB97M-V_eV": -0.32, "the_extra_electron's_orbital_in_the_relaxed_anion_in_ωB97M-V": {"percent_on": {"Co 3d": 89, "Co 4s": 9}, "rms_radius_Å": 0.9, "without_that_electron_it_is_a": "triplet"}}, "breaking": {"a_threshold_is": "The least energy that an electron has to bring, for two parts at rest in their lowest forms. An ion can appear later than that, since no barrier or rate of breaking is calculated, and attachment happens only at the molecule's resonances, which aren't calculated either. A negative threshold means that the step gives out energy. To break a bond into neutrals or an ion pair, an electron usually has to excite the molecule first, which can take several eV more than the energy given. Only the breaks that are listed were calculated, and another, such as one within a ligand or the loss of H2 or HX, may need less.", "breaks": [{"parts": [{"species": "Co(CO)2", "name": "dicarbonylcobalt", "spins": {"Co(CO)2": "doublet", "Co(CO)2⁺": "triplet", "Co(CO)2⁻": "singlet"}, "in_ωB97M-V_eV": {"adiabatic ionisation energy": 6.65, "adiabatic electron affinity": 0.69}}, {"species": "Br", "name": "bromine atom", "spins": {"Br": "doublet", "Br⁺": "triplet", "Br⁻": "singlet"}, "in_ωB97M-V_eV": {"adiabatic ionisation energy": 11.71, "adiabatic electron affinity": 3.23}}], "thresholds": [{"bond dissociation energy at 0 K": "CoBr(CO)2 → Co(CO)2 + Br", "eV": {"ωB97M-V": 3.35, "PBE0-D3(BJ)": 3.4, "r²SCAN-D4": 3.37, "B2GP-PLYP-D3(BJ)": 2.47, "CCSD(T)": 3.12}, "agreement": "They agree on its sign, and span 0.93 eV (28% of ωB97M-V's).", "of_which_eV": {"zero-point": -0.02, "spin–orbit": -0.16}}, {"dissociative ionisation": "e⁻ + CoBr(CO)2 → Co(CO)2⁺ + Br + 2 e⁻", "eV": {"ωB97M-V": 10.0, "PBE0-D3(BJ)": 10.25, "r²SCAN-D4": 10.71, "B2GP-PLYP-D3(BJ)": 10.21, "CCSD(T)": 10.27}, "agreement": "They agree on its sign, and span 0.71 eV (7% of ωB97M-V's).", "of_which_eV": {"zero-point": -0.01, "spin–orbit": -0.15}, "dissociation_energy_of_CoBr(CO)2⁺_into_these_in_ωB97M-V_eV": 1.57}, {"dissociative ionisation": "e⁻ + CoBr(CO)2 → Co(CO)2 + Br⁺ + 2 e⁻", "eV": {"ωB97M-V": 15.06, "PBE0-D3(BJ)": 15.15, "r²SCAN-D4": 15.19, "B2GP-PLYP-D3(BJ)": 14.14, "CCSD(T)": 14.8}, "agreement": "They agree on its sign, and span 1.05 eV (7% of ωB97M-V's).", "of_which_eV": {"zero-point": -0.02, "spin–orbit": -0.21}, "dissociation_energy_of_CoBr(CO)2⁺_into_these_in_ωB97M-V_eV": 6.62}, {"dissociative attachment": "e⁻ + CoBr(CO)2 → Co(CO)2⁻ + Br", "eV": {"ωB97M-V": 2.66, "PBE0-D3(BJ)": 2.52, "r²SCAN-D4": 2.34, "B2GP-PLYP-D3(BJ)": 2.92, "CCSD(T)": 2.5}, "agreement": "They agree on its sign, and span 0.58 eV (22% of ωB97M-V's).", "of_which_eV": {"zero-point": -0.03, "spin–orbit": -0.16}, "dissociation_energy_of_CoBr(CO)2⁻_into_these_in_ωB97M-V_eV": 4.23}, {"dissociative attachment": "e⁻ + CoBr(CO)2 → Co(CO)2 + Br⁻", "eV": {"ωB97M-V": 0.12, "PBE0-D3(BJ)": 0.14, "r²SCAN-D4": 0.05, "B2GP-PLYP-D3(BJ)": -0.77, "CCSD(T)": -0.14}, "agreement": "They disagree on its sign, and span 0.91 eV (758% of ωB97M-V's).", "of_which_eV": {"zero-point": -0.02, "spin–orbit": 0.0}, "dissociation_energy_of_CoBr(CO)2⁻_into_these_in_ωB97M-V_eV": 1.69}, {"ion pair": "e⁻ + CoBr(CO)2 → Co(CO)2⁺ + Br⁻ + e⁻", "eV": {"ωB97M-V": 6.77, "PBE0-D3(BJ)": 6.99, "r²SCAN-D4": 7.38, "B2GP-PLYP-D3(BJ)": 6.98, "CCSD(T)": 7.01}, "agreement": "They agree on its sign, and span 0.61 eV (9% of ωB97M-V's).", "of_which_eV": {"zero-point": -0.01, "spin–orbit": 0.0}}]}, {"parts": [{"species": "CoBr(CO)", "name": "bromo(carbonyl)cobalt", "spins": {"CoBr(CO)": "triplet", "CoBr(CO)⁺": "quartet", "CoBr(CO)⁻": "doublet"}, "in_ωB97M-V_eV": {"adiabatic ionisation energy": 8.68, "adiabatic electron affinity": 1.67}}, {"species": "CO", "name": "carbon monoxide", "spins": {"CO": "singlet", "CO⁺": "doublet"}, "in_ωB97M-V_eV": {"adiabatic ionisation energy": 14.21}, "notes": ["No form of CO⁻ was found that holds its electron and lies less than 1 eV above CO, in ωB97X-D3(BJ) and without zero-point energy."]}], "thresholds": [{"bond dissociation energy at 0 K": "CoBr(CO)2 → CoBr(CO) + CO", "eV": {"ωB97M-V": 0.85, "PBE0-D3(BJ)": 1.02, "r²SCAN-D4": 1.29, "B2GP-PLYP-D3(BJ)": 0.94, "CCSD(T)": 0.99}, "agreement": "They agree on its sign, and span 0.44 eV (52% of ωB97M-V's).", "of_which_eV": {"zero-point": -0.06, "spin–orbit": 0.0}}, {"dissociative ionisation": "e⁻ + CoBr(CO)2 → CoBr(CO)⁺ + CO + 2 e⁻", "eV": {"ωB97M-V": 9.53, "PBE0-D3(BJ)": 9.76, "r²SCAN-D4": 10.31, "B2GP-PLYP-D3(BJ)": 10.14, "CCSD(T)": 9.78}, "agreement": "They agree on its sign, and span 0.78 eV (8% of ωB97M-V's).", "of_which_eV": {"zero-point": -0.07, "spin–orbit": -0.04}, "dissociation_energy_of_CoBr(CO)2⁺_into_these_in_ωB97M-V_eV": 1.09}, {"dissociative ionisation": "e⁻ + CoBr(CO)2 → CoBr(CO) + CO⁺ + 2 e⁻", "eV": {"ωB97M-V": 15.06, "PBE0-D3(BJ)": 14.99, "r²SCAN-D4": 15.12, "B2GP-PLYP-D3(BJ)": 14.97, "CCSD(T)": 14.99}, "agreement": "They agree on its sign, and span 0.15 eV (1% of ωB97M-V's).", "of_which_eV": {"zero-point": -0.05, "spin–orbit": 0.0}, "dissociation_energy_of_CoBr(CO)2⁺_into_these_in_ωB97M-V_eV": 6.63}, {"dissociative attachment": "e⁻ + CoBr(CO)2 → CoBr(CO)⁻ + CO", "eV": {"ωB97M-V": -0.82, "PBE0-D3(BJ)": -0.68, "r²SCAN-D4": -0.74, "B2GP-PLYP-D3(BJ)": -0.35, "CCSD(T)": -1.05}, "agreement": "They agree on its sign, and span 0.70 eV (85% of ωB97M-V's).", "of_which_eV": {"zero-point": -0.05, "spin–orbit": 0.0}, "dissociation_energy_of_CoBr(CO)2⁻_into_these_in_ωB97M-V_eV": 0.76}, {"ion pair": "e⁻ + CoBr(CO)2 → CoBr(CO)⁻ + CO⁺ + e⁻", "eV": {"ωB97M-V": 13.4, "PBE0-D3(BJ)": 13.3, "r²SCAN-D4": 13.1, "B2GP-PLYP-D3(BJ)": 13.67, "CCSD(T)": 12.95}, "agreement": "They agree on its sign, and span 0.72 eV (5% of ωB97M-V's).", "of_which_eV": {"zero-point": -0.05, "spin–orbit": 0.0}}]}], "notes": ["In ωB97M-V the lowest dissociative ionisation here is e⁻ + CoBr(CO)2 → CoBr(CO)⁺ + CO + 2 e⁻, at 9.53 eV. It's the lowest in the other methods too.", "In ωB97M-V the lowest dissociative attachment here is e⁻ + CoBr(CO)2 → CoBr(CO)⁻ + CO, at -0.82 eV. Another is lower in B2GP-PLYP-D3(BJ)."]}, "structures": [{"species": "CoBr(CO)2", "spin": "triplet", "⟨S²⟩_in_ωB97M-V": 2.04, "spins_relaxed": ["singlet", "triplet"], "starts_relaxed": {"by the learned potential": 22, "by DFT": 10}, "in_ωB97X-D3(BJ)": {"parts": [{"part": "Co", "count": 1, "Hirshfeld_charge_e": 0.17, "Hirshfeld_spin": 1.95}, {"part": "Br", "count": 1, "distances_Å": {"Co–Br": 2.282}, "Hirshfeld_charge_e": -0.32, "Hirshfeld_spin": 0.09}, {"part": "CO", "count": 2, "distances_Å": {"Co–C": 1.898}, "Hirshfeld_charge_e": 0.07, "Hirshfeld_spin": -0.02}], "angles_degrees": {"Br–Co–C": [128, 130], "C–Co–C": [102]}, "zero_point_energy_eV": 0.432, "harmonic_wavenumbers_cm⁻¹": "36 51 66 255 271 316 326 364 411 466 2181 2232", "atoms_Å": "Co 0.000 0.000 0.000; Br -0.746 0.697 -2.040; C -0.956 -0.084 1.638; O -1.552 -0.122 2.596; C 1.715 -0.636 0.508; O 2.743 -1.011 0.784"}}, {"species": "CoBr(CO)2⁺", "spin": "quartet", "⟨S²⟩_in_ωB97M-V": 3.76, "spins_relaxed": ["doublet", "quartet"], "electronic_energies_of_other_low_spins_over_this_one_eV": {"doublet": {"ωB97M-V": 0.45, "PBE0-D3(BJ)": 0.38, "r²SCAN-D4": 0.02, "B2GP-PLYP-D3(BJ)": 0.41}}, "starts_relaxed": {"by the learned potential": 36, "by DFT": 15}, "in_ωB97X-D3(BJ)": {"parts": [{"part": "Co", "count": 1, "Hirshfeld_charge_e": 0.48, "Hirshfeld_spin": 2.6}, {"part": "Br", "count": 1, "distances_Å": {"Co–Br": 2.205}, "Hirshfeld_charge_e": -0.05, "Hirshfeld_spin": 0.31}, {"part": "CO", "count": 2, "distances_Å": {"Co–C": 2.081}, "Hirshfeld_charge_e": 0.28, "Hirshfeld_spin": 0.05}], "angles_degrees": {"Br–Co–C": [117, 118], "C–Co–C": [117]}, "zero_point_energy_eV": 0.428, "harmonic_wavenumbers_cm⁻¹": "36 43 56 239 262 285 294 303 304 377 2350 2353", "atoms_Å": "Co 0.000 0.000 0.000; Br -0.774 0.326 -2.039; C -1.396 -0.327 1.508; O -2.204 -0.502 2.253; C 1.861 -0.910 0.208; O 2.855 -1.410 0.236"}}, {"species": "CoBr(CO)2⁻", "spin": "doublet", "⟨S²⟩_in_ωB97M-V": 1.01, "spins_relaxed": ["doublet", "quartet"], "starts_relaxed": {"by the learned potential": 36, "by DFT": 9}, "in_ωB97X-D3(BJ)": {"parts": [{"part": "Co", "count": 1, "Hirshfeld_charge_e": -0.12, "Hirshfeld_spin": 1.19}, {"part": "Br", "count": 1, "distances_Å": {"Co–Br": 2.351}, "Hirshfeld_charge_e": -0.45, "Hirshfeld_spin": 0.07}, {"part": "CO", "count": 2, "distances_Å": {"Co–C": 1.763}, "Hirshfeld_charge_e": -0.22, "Hirshfeld_spin": -0.13}], "angles_degrees": {"Br–Co–C": [131, 132], "C–Co–C": [97]}, "zero_point_energy_eV": 0.432, "harmonic_wavenumbers_cm⁻¹": "46 72 80 219 262 355 398 491 507 574 1922 2045", "atoms_Å": "Co 0.000 0.000 0.000; Br -0.736 0.682 -2.126; C -0.845 -0.154 1.540; O -1.325 -0.284 2.586; C 1.581 -0.529 0.575; O 2.584 -0.888 1.031"}}], "notes_on_the_results": {"doubts": ["ωB97M-V is 0.51 eV from CCSD(T) for the adiabatic electron affinity (and over 0.35 eV for 1 threshold), so the main value is unsure.", "CCSD(T) is unsure, since its triples move it by 0.70 eV for e⁻ + CoBr(CO)2 → CoBr(CO)⁺ + CO + 2 e⁻.", "The double hybrid lies 0.92 eV outside the other functionals' range for e⁻ + CoBr(CO)2 → Co(CO)2 + Br⁺ + 2 e⁻ (and over 0.6 eV for 2 more thresholds). Either side may be wrong, as where one determinant describes a species badly.", "In ωB97M-V, CoBr(CO)2⁻ is a mixture of spins (⟨S²⟩ is 1.01, against 0.75 for a pure doublet), and no energy is corrected for that.", "In the reference determinant of B2GP-PLYP-D3(BJ), Co(CO)2 is a mixture of spins (⟨S²⟩ is 0.92, against 0.75 for a pure doublet), which makes B2GP-PLYP-D3(BJ) less sure.", "The methods disagree on the spin of Co(CO)2⁻: the triplet is lower in B2GP-PLYP-D3(BJ), by up to 0.11 eV. The relaxed Co(CO)2⁻ is taken as the singlet in every method.", "In ωB97M-V, Co(CO)2⁻ is a mixture of spins (⟨S²⟩ is 1.20, against 0.00 for a pure singlet), and no energy is corrected for that.", "In ωB97M-V, CoBr(CO)⁻ is a mixture of spins (⟨S²⟩ is 0.94, against 0.75 for a pure doublet), and no energy is corrected for that.", "In ωB97M-V, CoBr(CO)2⁻ at the neutral's structure is a mixture of spins (⟨S²⟩ is 1.27, against 0.75 for a pure doublet), and no energy is corrected for that."]}, "run_times": ["search over shapes, conformers and spins, with the learned potential OrbMol-v2, 2 runs (4 to 6 atoms): 21 to 26 s each on 4 vCPUs (AMD EPYC).", "ωB97X-D3(BJ) relaxations of a neutral species, with its vibrations, and its single points in four functionals and with spin–orbit coupling, and its ions at that structure, its Hartree–Fock orbitals and its dipole in small fields, in PySCF, 5 runs (1 to 6 atoms): 18 to 1,996 s each on 4 vCPUs (AMD EPYC).", "CCSD(T) in a quadruple-zeta basis, in PySCF, 18 runs (4 to 6 atoms): 257 to 3,277 s each on 16 vCPUs (AMD EPYC, Intel Xeon).", "search over the ions' shapes, conformers and spins, with the learned potential OrbMol-v2, 3 runs (4 to 6 atoms): 14 to 29 s each on 4 vCPUs (AMD EPYC).", "ωB97X-D3(BJ) relaxations of a cation, with its vibrations, and its single points in four functionals and with spin–orbit coupling, in PySCF, 5 runs (1 to 6 atoms): 17 to 2,138 s each on 4 vCPUs (AMD EPYC).", "ωB97X-D3(BJ) relaxations of an anion, with its vibrations, and its single points in four functionals and with spin–orbit coupling, in PySCF, 4 runs (1 to 6 atoms): 22 to 3,196 s each on 4 vCPUs (AMD EPYC).", "CCSD(T) in a quadruple-zeta basis, in PySCF, 5 runs (1 to 2 atoms): 7 to 16 s each on 4 vCPUs (AMD EPYC).", "ωB97X-D3(BJ) relaxations of an anion, in PySCF (2 atoms): 14 s on 4 vCPUs (AMD EPYC)."]}